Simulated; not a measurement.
{"formula": "Fe14NiRh", "space_group": "Cmmm", "property": "magnetic ground state among collinear orders", "method": {"name": "r²SCAN", "program": "dft", "known_error": "On metals of V to Ni other than oxides and halides in our tests, it told rightly whether a magnet has a net moment or is an antiferromagnet in 82 of 96, made strong magnets' net moments 14% too large on average, and gave moments to 13 of 22 that have no magnetic order. Its competing phases and elements may have used any of our builds. Put on one zero, their energies agreed within 0.13 meV per atom in nine of ten, but about one magnetic run in fifty ended in another state."}, "notes": ["The moments are spins alone, and a site's is that within a sphere whose radius is about 0.4 of its atom's shortest bond.", "A label such as Fe1 counts that element's sites, in the structure's order.", "Moments that are too large can reverse the polarisation's sign, as they do in iron.", "r²SCAN puts the magnetic metals Cr, Fe and Co too low in energy beside many of their compounds, so one that has been made can seem unstable, most of all where that element is among its competing phases.", "In our tests r²SCAN made most magnetic metals' net moments too large, a few by over half. A weak moment can be several times too large, and even a large one may not be real."], "caution": "Some of these results are doubtful; see the notes after them.", "values": {"magnetic_order": "ferromagnetic", "kind_of_order_is_decided_in_this_method": true, "net_moment_μB_per_formula_unit": 39.83, "magnetisation_T": 2.44, "site_moments_μB": {"Fe1": 2.77, "Fe2": 2.75, "Fe3": 2.82, "Fe4": 3.03, "Fe5": 2.75, "Fe6": 2.92, "Ni": 1.06, "Rh": 0.93}, "spin_polarisation_at_fermi_level_percent": -49, "list_of_orders": [{"order": "parallel spins", "energy_meV_per_magnetic_atom": 0}, {"order": "spins opposed in none of the Fe2–Fe6 pairs at 2.45 Å, all of the Fe1–Fe6 pairs at 2.47 Å, none of the Fe3–Fe5 pairs at 2.48 Å and none of the Fe4–Fe5 pairs at 2.50 Å", "energy_meV_per_magnetic_atom": 105}, {"order": "spins opposed in none of the Fe2–Fe6 pairs at 2.45 Å, none of the Fe1–Fe6 pairs at 2.47 Å, none of the Fe3–Fe5 pairs at 2.48 Å and all of the Fe4–Fe5 pairs at 2.50 Å (0.3 μB on Ni)", "energy_meV_per_magnetic_atom": 144}, {"order": "spins opposed in all of the Fe2–Fe6 pairs at 2.45 Å, all of the Fe1–Fe6 pairs at 2.47 Å, none of the Fe3–Fe5 pairs at 2.48 Å and none of the Fe4–Fe5 pairs at 2.50 Å", "energy_meV_per_magnetic_atom": 199}]}, "structure": {"cell": {"a": 5.733, "b": 8.178, "c": 8.127}, "sites": [["Fe", "2a", 0, 0, 0], ["Fe", "2b", 0.5, 0, 0], ["Fe", "4e", 0.25, 0.25, 0], ["Fe", "4f", 0.25, 0.25, 0.5], ["Fe", "8n", 0, 0.2504, 0.2485], ["Fe", "8o", 0.2522, 0, 0.2459], ["Ni", "2c", 0.5, 0, 0.5], ["Rh", "2d", 0, 0, 0.5]], "relaxed_in": "r²SCAN", "starting_structure": "a calculated one from the Alexandria database"}, "ground_state": {"method": "r²SCAN", "program": "dft", "energy_above_hull_meV_per_atom": 10}, "notes_on_the_results": {"notes": ["By their coarse meshes of k-points, the list's energies can be several meV off.", "The polarisation is averaged over about 0.1 eV, and is negative since it favours the minority spin.", "This is the lowest state found from 38 collinear starts. The list's distances and energies, per Fe or Ni atom, are from rougher runs with fewer k-points, on the structure relaxed from parallel spins. With the two compared states relaxed and with the full k-points, the best other state lies 104 meV per Fe or Ni atom higher. The list leaves out further states, from +185 up.", "The ground state leaves out spin–orbit coupling, which is strong on Rh, and can change or remove the moments, and with them the order and any gap."]}}